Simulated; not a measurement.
{"formula": "Y3IrGa3Si2", "space_group": "P-62m", "property": "orbital make-up of the electronic states", "method": {"name": "r²SCAN, with Löwdin's projections of the states", "program": "our DFT code", "known_error": "In our tests on 61 crystals, our DFT code and VASP agreed within 0.05 eV on a centre and 1 point on a share nine times in ten, but another choice of orbitals often changes a share by 10 to 60% of itself, and typically moves a centre by 0.1 eV, or by 0.3 for an early metal's d and 0.7 for a metal's p."}, "notes": ["Our DFT code projects the states on free atoms' orbitals, made orthogonal by Löwdin's method, and our own script averages over energy, so counts and shares are approximate.", "A shell's centre is the mean energy of the middle 80% of its filled states, over all its element's atoms, and its marks are the means around their 10% and 90% points. Its count includes its share of the bonds, so a formally empty shell has one too.", "Energies are from the Fermi level, and states are counted down to −12 eV, or −17 for Y 4d, Ga 4s, Ga 4p and Si 3p. A shell may have gaps between its marks, so its centre is a mean and needn't be a level. Weight in a distant band can pull a mark far out, and the centre too.", "Densities of states are of both spins, and are converged to about 5%, except beside narrow peaks and in dips. Those at the Fermi level are averaged over about 0.1 eV, so beside a steep edge they take in its tail.", "The rest of the states lies in shells that aren't named, such as most elements' outer s, or in no orbital, as between the atoms. Most metals' empty p shells aren't projected on, so their neighbours' counts and shares take in part of that weight.", "The d shell of Y is wide enough to take in part of the neighbours' states, so its weight in the filled states and at the Fermi level can be too high.", "These states are calculated without spin–orbit coupling, which would split Ir 5d."], "structure": {"cell": {"a": 6.89, "c": 4.195}, "sites": [["Y", "3f", 0.4143, 0, 0], ["Ir", "1a", 0, 0, 0], ["Ga", "3g", 0.7648, 0, 0.5], ["Si", "2d", "1/3", "2/3", 0.5]], "relaxed_in": "r²SCAN", "starting_structure": "a calculated one from the Alexandria database"}, "values": {"filled_shells": {"Y 4d": {"electrons_per_atom": 2.2, "centre_eV": -2.97, "lower_mark_eV": -7.6, "upper_mark_eV": -0.6}, "Ir 5d": {"electrons_per_atom": 8.0, "centre_eV": -3.1, "lower_mark_eV": -4.8, "upper_mark_eV": -1.7}, "Ga 4s": {"electrons_per_atom": 1.1, "centre_eV": -7.33, "lower_mark_eV": -10.1, "upper_mark_eV": -3.0}, "Ga 4p": {"electrons_per_atom": 2.2, "centre_eV": -3.87, "lower_mark_eV": -8.4, "upper_mark_eV": -1.1}, "Si 3p": {"electrons_per_atom": 3.0, "centre_eV": -3.09, "lower_mark_eV": -6.4, "upper_mark_eV": -1.5}}, "states_at_the_fermi_level_per_eV_per_atom": 0.22, "mean_states_per_eV_per_atom_in_ranges_from_the_fermi_level": {"−1.5 to 0 eV": 0.33, "−0.3 to 0 eV": 0.19, "0 to 0.3 eV": 0.26, "0 to 1.5 eV": 0.51}, "shares_at_the_fermi_level_percent": {"Y 4d": 58, "Ga 4p": 18, "Ir 5d": 8, "Si 3p": 8, "Ga 4s": 2, "the rest": 7}, "states_at_the_fermi_level_per_eV_per_atom_of_its_element": {"Y 4d": 0.37, "Ir 5d": 0.16, "Ga 4s": 0.011, "Ga 4p": 0.12, "Si 3p": 0.075}}, "ground_state": {"method": "r²SCAN", "program": "our DFT code", "energy_above_hull_meV_per_atom": 62, "magnetic_order": "none"}, "notes_on_the_results": {"notes": ["Within 1.5 eV of the Fermi level the density of states, per eV and atom and averaged over about 0.1 eV, is highest (0.95) at +1.35 eV. Within 1.5 eV of the Fermi level it is lowest (0.19) at −0.20 eV."]}, "run_times": {"this_property": ["Our DFT code, r²SCAN single point with density of states (9 atoms, 324 k-points, 1,936-point k-mesh for the density of states): 24 s on 16 vCPUs (AMD EPYC)."]}}